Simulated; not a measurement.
{"formula": "Sc3Pd2Ga3", "space_group": "P-62m", "property": "relaxed structure and formation energy", "method": {"name": "r²SCAN", "program": "dft", "known_error": "On alloys and other crystals with few anions or none in our tests, it missed measured formation enthalpies by 0.05 eV per atom and volumes by 1.5% on average. Its competing phases and elements may have used any of our builds. Put on one zero, their energies agreed within 0.13 meV per atom in nine of ten, but about one magnetic run in fifty ended in another state."}, "notes": ["A learned potential took the relaxation's first steps, and DFT finished it. No distortion of lower symmetry was looked for, except any that an order of spins or orbitals brings, so the crystal may be unstable against one.", "The hull is built from a list of measured and predicted phases of these elements, in the same method. Most of those were relaxed by a learned potential and then loosely by DFT, which in a few left the potential's cell as it was.", "In our tests the cohesive energies of 22 transition metals missed by 0.4 eV per atom on average, and a compound carries its elements' errors in proportion.", "The states at the Fermi level are averaged over about 0.1 eV.", "The formation energy is relative to hcp Sc (ferromagnetic in r²SCAN, unlike the real metal; the moments lower that metal by about 40 meV per Sc atom), fcc Pd (ferromagnetic in r²SCAN, unlike the real metal; the moments lower that metal by about 10 meV per Pd atom) and α-Ga.", "Our list of phases has no other structure of this formula, so none was compared."], "structure": {"cell": {"a": 7.026, "c": 3.381}, "sites": [["Sc", "3f", 0.404, 0, 0], ["Pd", "2d", "1/3", "2/3", 0.5], ["Ga", "3g", 0.7678, 0, 0.5]], "relaxed_in": "r²SCAN", "before_relaxation": {"source": "a calculated one from the Alexandria database", "space_group": "P-62m", "cell": {"a": 7.152, "c": 3.324}, "sites": [["Sc", "3f", 0.4027, 0, 0], ["Pd", "2d", "1/3", "2/3", 0.5], ["Ga", "3g", 0.7678, 0, 0.5]]}}, "values": {"formation_energy_eV_per_atom": -0.763, "energy_above_hull_meV_per_atom": 77, "cohesive_energy_eV_per_atom": 4.36, "band_gap_eV": 0.0, "states_at_fermi_level_per_eV_per_atom": 0.56, "unenhanced_sommerfeld_coefficient_mJ_per_K2_per_mol_of_atoms": 1.33, "density_g_per_cm3": 6.4, "volume_Å3_per_atom": 18.07, "magnetic_order": "none", "dimensions_of_bonding": 3, "is_polar": false, "nearest_neighbours_Å": {"Sc–Pd": 2.73, "Pd–Ga": 2.77}, "neighbours": {"Sc": "4 Pd at 2.73 Å, 6 Ga (4 at 2.99 and 2 at 3.06 Å) and 2 Sc at 3.38 Å", "Pd": "6 Sc at 2.73 Å and 3 Ga at 2.77 Å", "Ga": "2 Pd at 2.77 Å, 2 Ga at 2.83 Å and 6 Sc (4 at 2.99 and 2 at 3.06 Å)"}, "shortest_distances_of_other_pairs_Å": {"Pd–Pd": 3.38}, "lowest_mixture_of_other_formulas": [{"formula": "ScPdGa", "space_group": "Pnma", "share_of_atoms": 0.75, "formation_energy_eV_per_atom": -0.892, "structure_is_from": "the Materials Project"}, {"formula": "ScGa", "space_group": "Cmcm", "share_of_atoms": 0.25, "formation_energy_eV_per_atom": -0.683, "structure_is_from": "the Materials Project"}], "energy_above_that_mixture_meV_per_atom": 77}, "notes_on_the_results": {"notes": ["No lower state came from starting with parallel or opposed spins."]}, "run_times": {"relaxation_and_ground_state": ["The learned potential PET-MAD, first guess at the structure, which DFT may not use (8 atoms): 12 s on 4 vCPUs (Intel Xeon).", "r²SCAN single point, 11 runs: from 8 s (8 atoms, 300 k-points, light settings) to 36 s (16 atoms, 150 k-points, spin-polarised, light settings) on 4 vCPUs (AMD EPYC), summing to 3.2 min.", "r²SCAN single point, 3 runs (16 atoms, spin-polarised, light settings): from 20 s (198 k-points) to 24 s (216 k-points) on 16 vCPUs (AMD EPYC), summing to 68 s.", "r²SCAN relaxation (8 atoms, 297 k-points, 5 steps): 19 s on 4 vCPUs (AMD EPYC).", "r²SCAN relaxation (8 atoms, 735 k-points, 4 steps): 10 s on 16 vCPUs (AMD EPYC).", "r²SCAN single point with band energies (8 atoms, 432 k-points, bands at 158 k-points): 25 s on 4 vCPUs (AMD EPYC).", "Together these used 38 vCPU-minutes."]}}